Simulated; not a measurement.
{"material": "Pd₃Sn on SiGe(001)", "family": "metallic compounds on silicon and germanium", "design": {"semiconductor": "SiGe", "face": "(001)", "contact": "Pd3Sn"}, "name": "Pd₃Sn on SiGe(001)", "semiconductor": "SiGe", "semiconductor_face": "(001)", "contact": "Pd3Sn", "contact_structure": "relaxed from COD 9004160", "contact_space_group": "Pm-3m", "spin": "none, so any magnetic order is left out", "terminating_element": null, "segregated_element": null, "method": "Periodic cells of alternating semiconductor and contact, each with two interfaces and its own orientation of the contact, which takes the strain. The learned potential PET-MAD chose each cell's endings and arrangement. Our DFT code then relaxed all but the semiconductor's middle in r²SCAN (PAW, 480 eV). A barrier joins r²SCAN's Fermi level to the bulk's HSE06 band edges through the electrostatic potential in that middle, with spin–orbit coupling in the valence edge. It and the interface energy are means of the cell's two interfaces. The interface energy is against the bulk semiconductor and the strained contact, whose strain energy is the learned potential's, at the chemical potentials given, which are in the middle of any range that is left free, and against the pure element for any added atoms. That with no reservoir has each cell at the potentials that favour it least, of those that the two crystals allow. A relaxation has settled once its forces are under 0.12 eV/Å and the next step promises under 0.03 eV, or once they are under 0.35 eV/Å and two steps have gained under 0.03 eV.", "check_against_measurements": {"summary": "This method failed its comparison with measurements on such contacts. Against published barriers of 12 compound contacts on Si and Ge, half of them sputtered nitrides and most with one reading, it was 0.30 eV off (root mean square). The difference between two contacts was 0.36 eV off, which is worse than the 0.26 eV of predicting none, and had the right sign in only 7 of 18 pairs that differ by 0.2 eV or more. Three of the nitrides, including the worst miss, had an amorphous layer at the interface, which the calculation lacks, but it fails without them too. SiGe and interface energies are unchecked. So these values are this method's, and aren't known to be a real contact's.", "properties": {}}, "notes": ["every interface is clean and at 0 K; the search lets the outer 3 to 4 Å of each crystal mix, which for a reactive metal can take up most or all of the contact, as that may be only 11 Å thick", "the search is short and can miss the lowest arrangement, and the barriers have no image lowering or band bending", "the k-mesh is shifted to leave out the zone's centre, so states at a band's very edge aren't sampled; a negative barrier means that the Fermi level lies in the band, and its size is rough", "VASP supplied the band edges' small steps from the k-mesh to the true extrema, and the spin–orbit shift", "SiGe is an ordered crystal, which stands for the alloy with equal parts"], "caution": "Some of these results are doubtful; see the notes after them.", "electron_barrier_eV": 0.71, "hole_barrier_eV": 0.32, "hse06_band_gap_eV": 1.03, "interface_energy_J_per_m2": 0.09, "interface_energy_with_no_reservoir_J_per_m2": 0.54, "values_are": "means over the cells", "cells_without_a_result": 0, "barrier_standard_error_eV": 0.11, "barrier_standard_error_is": "from these cells' scatter", "chemical_potentials_against_the_elements_eV": {"Si": 0.01, "Ge": 0.01, "Pd": -0.36, "Sn": -1.09}, "cells": [{"contact_face": "(100)", "contact_strains_percent": [-2.0, -2.0], "area_angstrom2": 61.5, "formula": "Ge32Pd46Si36Sn12", "electron_barrier_eV": 0.6, "hole_barrier_eV": 0.43, "interface_energy_J_per_m2": -0.1, "rough_electron_barriers_at_the_semiconductors_upper_and_lower_faces_from_the_field_in_its_middle_eV": [0.69, 0.52], "k_mesh": [4, 4, 1], "largest_force_eV_per_angstrom": 0.038, "relaxation_settled": true, "thickest_mixed_layer_angstrom": 1.4, "contact_atoms": 58, "contact_atoms_over_3.6_angstrom_from_the_semiconductors": 32, "structure_from_the_learned_potential": {"lattice_angstrom": [[7.841, 0.0, 0.0], [0.0, 7.841, 0.0], [-0.011, -0.004, 37.754]], "species": ["Sn", "Sn", "Sn", "Sn", "Pd", "Pd", "Pd", "Pd", "Pd", "Pd", "Pd", "Pd", "Pd", "Pd", "Pd", "Pd", "Si", "Si", "Si", "Si", "Pd", "Pd", "Ge", "Ge", "Ge", "Ge", "Si", "Si", "Si", "Si", "Ge", "Ge", "Ge", "Ge", "Si", "Si", "Si", "Si", "Ge", "Ge", "Ge", "Ge", "Si", "Si", "Si", "Si", "Ge", "Ge", "Ge", "Ge", "Si", "Si", "Si", "Si", "Ge", "Ge", "Ge", "Ge", "Si", "Si", "Si", "Si", "Ge", "Ge", "Ge", "Ge", "Si", "Si", "Si", "Si", "Ge", "Ge", "Ge", "Ge", "Si", "Si", "Si", "Si", "Ge", "Ge", "Ge", "Ge", "Si", "Si", "Si", "Si", "Pd", "Pd", "Pd", "Pd", "Pd", "Pd", "Pd", "Pd", "Pd", "Pd", "Pd", "Pd", "Sn", "Sn", "Sn", "Sn", "Pd", "Pd", "Pd", "Pd", "Pd", "Pd", "Pd", "Pd", "Pd", "Sn", "Pd", "Sn", "Pd", "Sn", "Pd", "Sn", "Pd", "Pd", "Pd", "Pd", "Pd", "Pd", "Pd", "Pd"], "cartesian_positions_angstrom": [[1.974, 5.882, -15.576], [5.894, 5.881, -15.595], [1.974, 1.96, -15.576], [5.894, 1.961, -15.595], [3.936, 3.923, -15.592], [7.851, 3.92, -15.592], [3.938, -0.001, -15.592], [7.85, 0.002, -15.592], [3.966, 5.88, -13.506], [-0.017, 5.88, -13.512], [1.973, -0.011, -13.497], [1.973, 3.928, -13.497], [5.895, 3.91, -13.477], [5.895, 7.849, -13.477], [7.845, 1.959, -13.509], [3.944, 1.959, -13.513], [3.952, 7.843, -12.1], [3.952, 3.92, -12.1], [7.837, 3.924, -12.096], [7.838, 7.841, -12.096], [1.978, 3.918, -10.651], [1.978, -0.003, -10.651], [3.958, 1.961, -10.526], [7.819, 1.962, -10.529], [7.817, 5.883, -10.528], [3.956, 5.882, -10.528], [5.885, 5.886, -9.091], [5.888, 1.966, -9.088], [1.962, 5.882, -9.029], [1.964, 1.961, -9.029], [5.883, 7.844, -7.68], [5.883, 3.927, -7.679], [1.961, 3.921, -7.591], [1.961, 7.842, -7.59], [3.941, 3.922, -6.249], [3.941, 0.001, -6.248], [-0.018, 3.921, -6.247], [-0.018, 0.001, -6.247], [3.921, 5.881, -4.852], [3.921, 1.96, -4.852], [0.0, 5.881, -4.852], [0.0, 1.96, -4.852], [5.881, 1.96, -3.465], [5.881, 5.881, -3.465], [1.96, 1.96, -3.465], [1.96, 5.881, -3.465], [5.881, 3.921, -2.079], [5.881, 0.0, -2.079], [1.96, 3.921, -2.079], [1.96, 0.0, -2.079], [0.0, 0.0, -0.693], [0.0, 3.921, -0.693], [3.921, 0.0, -0.693], [3.921, 3.921, -0.693], [0.0, 1.96, 0.693], [0.0, 5.881, 0.693], [3.921, 1.96, 0.693], [3.921, 5.881, 0.693], [1.96, 5.881, 2.079], [1.96, 1.96, 2.079], [5.881, 5.881, 2.079], [5.881, 1.96, 2.079], [1.96, 0.0, 3.465], [1.96, 3.921, 3.465], [5.881, 0.0, 3.465], [5.881, 3.921, 3.465], [3.921, 3.921, 4.852], [3.921, 0.0, 4.852], [7.841, 3.921, 4.852], [7.841, 0.0, 4.852], [3.922, 5.88, 6.245], [3.921, 1.959, 6.245], [7.84, 5.879, 6.246], [7.841, 1.959, 6.247], [5.88, 5.876, 7.646], [1.961, 1.956, 7.644], [1.96, 5.877, 7.642], [5.88, 1.956, 7.643], [1.962, 3.916, 9.021], [5.883, 3.914, 9.022], [5.883, 7.836, 9.021], [1.962, -0.007, 9.021], [3.919, 7.839, 10.464], [7.84, 7.84, 10.464], [3.919, 3.919, 10.464], [7.84, 3.919, 10.464], [1.958, -0.002, 11.874], [5.879, 3.918, 11.874], [1.959, 3.915, 11.874], [3.917, 5.878, 11.854], [7.838, 1.957, 11.854], [5.879, 7.836, 11.874], [3.92, 1.957, 11.854], [-0.001, 5.878, 11.854], [3.918, 3.92, 13.97], [3.919, 7.839, 13.97], [7.84, 3.919, 13.97], [-0.002, 7.84, 13.97], [1.959, 1.958, 13.958], [5.88, 5.878, 13.958], [1.959, 5.879, 13.958], [5.879, 1.958, 13.958], [1.961, 7.854, 16.017], [3.905, 5.878, 16.016], [1.96, 3.903, 16.018], [3.936, 1.958, 16.014], [5.881, 7.824, 16.017], [0.016, 5.878, 16.015], [5.881, 3.934, 16.016], [-0.015, 1.958, 16.015], [3.92, 7.84, 18.067], [1.962, 5.877, 18.064], [3.922, 3.917, 18.067], [1.962, 1.958, 18.065], [0.001, 7.838, 18.066], [5.882, 5.878, 18.063], [-0.0, 3.918, 18.066], [5.883, 1.957, 18.062], [1.963, 7.855, 20.121], [3.904, 5.878, 20.113], [1.963, 3.902, 20.12], [3.937, 1.958, 20.114], [5.884, 7.823, 20.114], [0.021, 5.878, 20.114], [5.884, 3.935, 20.116], [-0.012, 1.958, 20.113]]}, "structure_relaxed_in_r2scan": {"lattice_angstrom": [[7.841, 0.0, 0.0], [0.0, 7.841, 0.0], [-0.011, -0.004, 37.695]], "species": ["Sn", "Sn", "Sn", "Sn", "Pd", "Pd", "Pd", "Pd", "Pd", "Pd", "Pd", "Pd", "Pd", "Pd", "Pd", "Pd", "Si", "Si", "Si", "Si", "Pd", "Pd", "Ge", "Ge", "Ge", "Ge", "Si", "Si", "Si", "Si", "Ge", "Ge", "Ge", "Ge", "Si", "Si", "Si", "Si", "Ge", "Ge", "Ge", "Ge", "Si", "Si", "Si", "Si", "Ge", "Ge", "Ge", "Ge", "Si", "Si", "Si", "Si", "Ge", "Ge", "Ge", "Ge", "Si", "Si", "Si", "Si", "Ge", "Ge", "Ge", "Ge", "Si", "Si", "Si", "Si", "Ge", "Ge", "Ge", "Ge", "Si", "Si", "Si", "Si", "Ge", "Ge", "Ge", "Ge", "Si", "Si", "Si", "Si", "Pd", "Pd", "Pd", "Pd", "Pd", "Pd", "Pd", "Pd", "Pd", "Pd", "Pd", "Pd", "Sn", "Sn", "Sn", "Sn", "Pd", "Pd", "Pd", "Pd", "Pd", "Pd", "Pd", "Pd", "Pd", "Sn", "Pd", "Sn", "Pd", "Sn", "Pd", "Sn", "Pd", "Pd", "Pd", "Pd", "Pd", "Pd", "Pd", "Pd"], "cartesian_positions_angstrom": [[1.972, 5.882, -15.525], [5.893, 5.881, -15.536], [1.973, 1.961, -15.526], [5.893, 1.961, -15.534], [3.94, 3.923, -15.557], [7.846, 3.92, -15.557], [3.941, -0.001, -15.557], [7.845, 0.002, -15.557], [3.955, 5.881, -13.449], [-0.01, 5.882, -13.452], [1.972, -0.009, -13.477], [1.972, 3.93, -13.477], [5.894, 3.911, -13.439], [5.894, 7.852, -13.438], [7.853, 1.961, -13.45], [3.934, 1.961, -13.454], [3.958, 7.843, -12.054], [3.958, 3.92, -12.054], [7.829, 3.923, -12.05], [7.829, 7.842, -12.05], [1.976, 3.917, -10.605], [1.976, -0.004, -10.605], [3.968, 1.96, -10.559], [7.808, 1.961, -10.559], [7.806, 5.882, -10.558], [3.967, 5.881, -10.56], [5.885, 5.883, -9.112], [5.887, 1.962, -9.114], [1.963, 5.88, -9.051], [1.965, 1.959, -9.051], [5.884, 7.843, -7.705], [5.884, 3.922, -7.705], [1.963, 3.92, -7.606], [1.963, 7.84, -7.606], [3.947, 3.921, -6.254], [3.947, 0.0, -6.254], [-0.022, 3.921, -6.254], [-0.022, 0.0, -6.254], [3.921, 5.881, -4.852], [3.921, 1.96, -4.852], [0.0, 5.881, -4.852], [0.0, 1.96, -4.852], [5.881, 1.96, -3.465], [5.881, 5.881, -3.465], [1.96, 1.96, -3.465], [1.96, 5.881, -3.465], [5.881, 3.921, -2.079], [5.881, 0.0, -2.079], [1.96, 3.921, -2.079], [1.96, 0.0, -2.079], [0.0, 0.0, -0.693], [0.0, 3.921, -0.693], [3.921, 0.0, -0.693], [3.921, 3.921, -0.693], [0.0, 1.96, 0.693], [0.0, 5.881, 0.693], [3.921, 1.96, 0.693], [3.921, 5.881, 0.693], [1.96, 5.881, 2.079], [1.96, 1.96, 2.079], [5.881, 5.881, 2.079], [5.881, 1.96, 2.079], [1.96, 0.0, 3.465], [1.96, 3.921, 3.465], [5.881, 0.0, 3.465], [5.881, 3.921, 3.465], [3.921, 3.921, 4.852], [3.921, 0.0, 4.852], [7.841, 3.921, 4.852], [7.841, 0.0, 4.852], [3.921, 5.881, 6.256], [3.921, 1.96, 6.256], [7.841, 5.881, 6.256], [7.841, 1.96, 6.256], [5.881, 5.879, 7.648], [1.96, 1.959, 7.648], [1.96, 5.879, 7.648], [5.881, 1.959, 7.648], [1.961, 3.919, 9.034], [5.881, 3.919, 9.034], [5.881, 7.839, 9.034], [1.961, -0.001, 9.034], [3.921, 7.839, 10.46], [7.842, 7.839, 10.461], [3.921, 3.918, 10.461], [7.842, 3.918, 10.461], [1.96, -0.005, 11.844], [5.881, 3.916, 11.844], [1.96, 3.92, 11.844], [3.922, 5.878, 11.853], [7.842, 1.958, 11.853], [5.881, 7.84, 11.843], [3.919, 1.958, 11.853], [-0.002, 5.878, 11.853], [3.92, 3.918, 13.957], [3.92, 7.838, 13.957], [7.842, 3.918, 13.957], [0.0, 7.839, 13.957], [1.96, 1.958, 13.93], [5.881, 5.878, 13.929], [1.96, 5.878, 13.93], [5.881, 1.958, 13.93], [1.961, 7.848, 15.992], [3.912, 5.878, 15.994], [1.961, 3.908, 15.993], [3.93, 1.958, 15.993], [5.881, 7.829, 15.99], [0.01, 5.878, 15.994], [5.881, 3.927, 15.989], [-0.008, 1.958, 15.994], [3.923, 7.839, 18.049], [1.961, 5.878, 18.047], [3.924, 3.917, 18.049], [1.961, 1.958, 18.049], [-0.0, 7.838, 18.049], [5.882, 5.878, 18.046], [-0.001, 3.918, 18.049], [5.882, 1.957, 18.044], [1.962, 7.848, 20.11], [3.91, 5.878, 20.103], [1.962, 3.908, 20.109], [3.93, 1.957, 20.105], [5.882, 7.829, 20.105], [0.013, 5.878, 20.105], [5.882, 3.927, 20.105], [-0.007, 1.957, 20.104]]}}, {"contact_face": "(100)", "contact_strains_percent": [-2.0, -2.0], "area_angstrom2": 76.9, "formula": "Ge40Pd56Si45Sn15", "electron_barrier_eV": 0.82, "hole_barrier_eV": 0.22, "interface_energy_J_per_m2": 0.28, "rough_electron_barriers_at_the_semiconductors_upper_and_lower_faces_from_the_field_in_its_middle_eV": [0.74, 0.9], "depth_of_the_deepest_atom_whose_bonding_differs_from_the_bulks_angstrom": 4.0, "k_mesh": [4, 4, 1], "largest_force_eV_per_angstrom": 0.073, "relaxation_settled": true, "thickest_mixed_layer_angstrom": 2.8, "contact_atoms": 71, "contact_atoms_over_3.6_angstrom_from_the_semiconductors": 32, "structure_from_the_learned_potential": {"lattice_angstrom": [[3.921, 7.841, 0.0], [-7.841, 3.921, 0.0], [3.713, 1.938, 37.713]], "species": ["Sn", "Sn", "Sn", "Sn", "Sn", "Pd", "Pd", "Pd", "Pd", "Pd", "Pd", "Si", "Si", "Si", "Pd", "Pd", "Pd", "Si", "Si", "Ge", "Pd", "Pd", "Pd", "Pd", "Ge", "Pd", "Pd", "Ge", "Ge", "Ge", "Si", "Si", "Si", "Si", "Si", "Ge", "Ge", "Ge", "Ge", "Ge", "Si", "Si", "Si", "Si", "Si", "Ge", "Ge", "Ge", "Ge", "Ge", "Si", "Si", "Si", "Si", "Si", "Ge", "Ge", "Ge", "Ge", "Ge", "Si", "Si", "Si", "Si", "Si", "Ge", "Ge", "Ge", "Ge", "Ge", "Si", "Si", "Si", "Si", "Si", "Ge", "Ge", "Ge", "Ge", "Ge", "Si", "Si", "Si", "Si", "Si", "Ge", "Ge", "Ge", "Ge", "Ge", "Si", "Si", "Si", "Si", "Si", "Ge", "Ge", "Pd", "Ge", "Ge", "Ge", "Pd", "Pd", "Si", "Si", "Pd", "Si", "Si", "Pd", "Pd", "Pd", "Si", "Pd", "Pd", "Pd", "Pd", "Pd", "Pd", "Pd", "Pd", "Pd", "Sn", "Sn", "Sn", "Sn", "Sn", "Pd", "Pd", "Pd", "Pd", "Pd", "Pd", "Pd", "Pd", "Pd", "Pd", "Sn", "Sn", "Sn", "Sn", "Sn", "Pd", "Pd", "Pd", "Pd", "Pd", "Pd", "Pd", "Pd", "Pd", "Pd", "Pd", "Pd", "Pd", "Pd", "Pd"], "cartesian_positions_angstrom": [[-4.628, 8.223, -15.586], [-2.272, 5.155, -15.529], [0.042, 1.83, -15.488], [-1.46, 10.47, -15.48], [0.843, 7.394, -15.455], [-5.033, 5.415, -15.123], [-2.687, 2.309, -15.03], [-4.198, 10.905, -14.97], [0.362, 4.569, -14.855], [-3.248, 7.171, -13.549], [-0.65, 8.511, -13.44], [-6.136, 6.768, -13.297], [-2.878, 9.63, -13.205], [-0.024, 6.071, -13.028], [2.477, 5.067, -13.035], [-2.136, 4.709, -12.935], [-0.701, 2.406, -12.895], [-4.55, 4.79, -12.864], [-3.1, 2.465, -12.643], [3.328, 7.779, -12.56], [-5.248, 2.807, -11.621], [-6.513, 5.179, -11.444], [1.322, 6.958, -11.295], [-1.472, 6.872, -11.244], [-3.868, 7.843, -11.19], [-3.891, 10.162, -10.577], [-3.928, 5.531, -10.533], [-0.247, 2.791, -10.375], [0.146, 9.04, -10.407], [-0.016, 5.241, -9.942], [-1.988, 9.805, -9.198], [-5.827, 5.857, -9.147], [2.162, 5.935, -9.048], [-2.002, 1.979, -8.954], [-2.141, 5.876, -8.975], [-5.816, 7.822, -7.692], [-5.879, 3.906, -7.71], [-1.973, 7.883, -7.662], [2.013, 7.845, -7.585], [-2.062, 3.921, -7.554], [-0.006, 7.847, -6.264], [-4.0, 3.922, -6.212], [-3.904, 7.845, -6.242], [0.048, -0.002, -6.24], [0.019, 3.919, -6.287], [-3.921, 1.96, -4.852], [-3.921, 5.881, -4.852], [-3.921, 9.802, -4.852], [0.0, 1.96, -4.852], [0.0, 5.881, -4.852], [1.96, 5.881, -3.465], [-1.96, 1.96, -3.465], [-1.96, 5.881, -3.465], [-1.96, 9.802, -3.465], [-5.881, 5.881, -3.465], [1.96, 7.841, -2.079], [-1.96, 3.921, -2.079], [-1.96, 7.841, -2.079], [-5.881, 3.921, -2.079], [1.96, 3.921, -2.079], [-3.921, 7.841, -0.693], [0.0, 0.0, -0.693], [0.0, 3.921, -0.693], [0.0, 7.841, -0.693], [-3.921, 3.921, -0.693], [-3.921, 9.802, 0.693], [0.0, 1.96, 0.693], [0.0, 5.881, 0.693], [-3.921, 1.96, 0.693], [-3.921, 5.881, 0.693], [-1.96, 5.881, 2.079], [-1.96, 9.802, 2.079], [-5.881, 5.881, 2.079], [1.96, 5.881, 2.079], [-1.96, 1.96, 2.079], [-1.96, 7.841, 3.465], [-5.881, 3.921, 3.465], [1.96, 3.921, 3.465], [1.96, 7.841, 3.465], [-1.96, 3.921, 3.465], [0.0, 3.921, 4.852], [0.0, 7.841, 4.852], [-3.921, 3.921, 4.852], [-3.921, 7.841, 4.852], [0.0, 0.0, 4.852], [0.051, 5.877, 6.25], [-3.89, 1.928, 6.186], [-3.998, 5.892, 6.237], [-3.887, 9.81, 6.298], [-0.008, 1.967, 6.259], [-1.981, 5.828, 7.528], [-5.946, 5.82, 7.753], [-1.833, 9.745, 7.66], [1.98, 5.95, 7.753], [-1.992, 1.957, 7.645], [-1.948, 7.712, 8.933], [2.036, 3.921, 9.121], [0.751, 0.816, 9.793], [2.289, 7.953, 9.131], [-2.437, 3.942, 8.917], [-4.99, 3.736, 9.031], [-0.17, 9.099, 10.071], [0.368, 6.078, 9.989], [-3.77, 7.816, 10.48], [0.368, -0.439, 11.735], [-5.476, 6.424, 11.528], [-0.711, 7.36, 11.656], [-2.787, 2.392, 11.816], [-2.354, 9.218, 12.001], [-1.693, 4.355, 11.195], [-4.78, 3.73, 11.538], [0.663, 4.156, 11.359], [1.75, 7.907, 11.643], [2.721, 5.337, 12.009], [-0.317, 2.029, 12.0], [-2.872, 6.461, 12.253], [4.209, 6.687, 14.084], [-2.168, 1.801, 14.072], [-1.131, 7.489, 14.071], [0.921, 4.161, 13.828], [-4.485, 5.068, 14.045], [-4.818, 2.367, 14.175], [-4.077, 7.85, 14.178], [-1.744, 4.65, 14.139], [0.713, 1.492, 14.332], [1.473, 6.871, 14.176], [-0.127, 5.796, 16.133], [-2.475, 8.947, 16.18], [-0.921, 0.303, 16.208], [-3.248, 3.475, 16.167], [-5.6, 6.629, 16.207], [2.613, 5.411, 16.172], [0.269, 8.562, 16.247], [-5.988, 3.841, 16.238], [-0.521, 3.078, 16.151], [-2.87, 6.225, 16.144], [1.434, 6.986, 18.249], [-4.83, 2.278, 18.248], [0.662, 1.51, 18.23], [-1.686, 4.645, 18.223], [-4.043, 7.771, 18.263], [1.052, 4.27, 18.255], [-1.317, 7.353, 18.245], [-3.664, 10.494, 18.263], [-2.054, 1.91, 18.249], [-4.422, 5.042, 18.24], [-0.119, 5.815, 20.351], [-2.498, 8.94, 20.346], [-0.89, 0.323, 20.333], [-3.251, 3.476, 20.297], [-5.628, 6.579, 20.327], [2.616, 5.415, 20.368], [0.272, 8.574, 20.276], [-6.019, 3.863, 20.315], [-0.508, 3.068, 20.314], [-2.866, 6.194, 20.323]]}, "structure_relaxed_in_r2scan": {"lattice_angstrom": [[3.921, 7.841, 0.0], [-7.841, 3.921, 0.0], [3.662, 1.939, 37.682]], "species": ["Sn", "Sn", "Sn", "Sn", "Sn", "Pd", "Pd", "Pd", "Pd", "Pd", "Pd", "Si", "Si", "Si", "Pd", "Pd", "Pd", "Si", "Si", "Ge", "Pd", "Pd", "Pd", "Pd", "Ge", "Pd", "Pd", "Ge", "Ge", "Ge", "Si", "Si", "Si", "Si", "Si", "Ge", "Ge", "Ge", "Ge", "Ge", "Si", "Si", "Si", "Si", "Si", "Ge", "Ge", "Ge", "Ge", "Ge", "Si", "Si", "Si", "Si", "Si", "Ge", "Ge", "Ge", "Ge", "Ge", "Si", "Si", "Si", "Si", "Si", "Ge", "Ge", "Ge", "Ge", "Ge", "Si", "Si", "Si", "Si", "Si", "Ge", "Ge", "Ge", "Ge", "Ge", "Si", "Si", "Si", "Si", "Si", "Ge", "Ge", "Ge", "Ge", "Ge", "Si", "Si", "Si", "Si", "Si", "Ge", "Ge", "Pd", "Ge", "Ge", "Ge", "Pd", "Pd", "Si", "Si", "Pd", "Si", "Si", "Pd", "Pd", "Pd", "Si", "Pd", "Pd", "Pd", "Pd", "Pd", "Pd", "Pd", "Pd", "Pd", "Sn", "Sn", "Sn", "Sn", "Sn", "Pd", "Pd", "Pd", "Pd", "Pd", "Pd", "Pd", "Pd", "Pd", "Pd", "Sn", "Sn", "Sn", "Sn", "Sn", "Pd", "Pd", "Pd", "Pd", "Pd", "Pd", "Pd", "Pd", "Pd", "Pd", "Pd", "Pd", "Pd", "Pd", "Pd"], "cartesian_positions_angstrom": [[-4.542, 8.226, -15.608], [-2.217, 5.164, -15.534], [0.097, 1.85, -15.502], [-1.428, 10.472, -15.466], [0.839, 7.411, -15.439], [-4.963, 5.415, -15.153], [-2.647, 2.31, -15.025], [-4.177, 10.926, -15.049], [0.412, 4.591, -14.895], [-3.244, 7.151, -13.536], [-0.658, 8.543, -13.441], [-6.063, 6.749, -13.315], [-2.896, 9.621, -13.246], [-0.06, 6.074, -13.057], [2.493, 5.084, -13.075], [-2.137, 4.675, -12.943], [-0.651, 2.391, -12.941], [-4.547, 4.721, -12.879], [-3.078, 2.44, -12.593], [3.373, 7.748, -12.57], [-5.336, 2.795, -11.624], [-6.463, 5.289, -11.403], [1.309, 6.954, -11.322], [-1.483, 6.88, -11.273], [-3.912, 7.83, -11.188], [-3.956, 10.139, -10.572], [-3.875, 5.522, -10.55], [-0.284, 2.814, -10.402], [0.143, 9.05, -10.428], [-0.047, 5.248, -9.965], [-2.032, 9.828, -9.184], [-5.75, 5.841, -9.113], [2.127, 5.923, -9.019], [-2.014, 1.984, -8.957], [-2.14, 5.863, -8.935], [-5.842, 7.812, -7.676], [-5.878, 3.904, -7.682], [-1.981, 7.896, -7.677], [2.006, 7.847, -7.588], [-2.064, 3.914, -7.533], [-0.012, 7.849, -6.26], [-3.998, 3.918, -6.192], [-3.909, 7.845, -6.233], [0.037, -0.003, -6.228], [0.008, 3.914, -6.267], [-3.921, 1.96, -4.852], [-3.921, 5.881, -4.852], [-3.921, 9.802, -4.852], [0.0, 1.96, -4.852], [0.0, 5.881, -4.852], [1.96, 5.881, -3.465], [-1.96, 1.96, -3.465], [-1.96, 5.881, -3.465], [-1.96, 9.802, -3.465], [-5.881, 5.881, -3.465], [1.96, 7.841, -2.079], [-1.96, 3.921, -2.079], [-1.96, 7.841, -2.079], [-5.881, 3.921, -2.079], [1.96, 3.921, -2.079], [-3.921, 7.841, -0.693], [0.0, 0.0, -0.693], [0.0, 3.921, -0.693], [0.0, 7.841, -0.693], [-3.921, 3.921, -0.693], [-3.921, 9.802, 0.693], [0.0, 1.96, 0.693], [0.0, 5.881, 0.693], [-3.921, 1.96, 0.693], [-3.921, 5.881, 0.693], [-1.96, 5.881, 2.079], [-1.96, 9.802, 2.079], [-5.881, 5.881, 2.079], [1.96, 5.881, 2.079], [-1.96, 1.96, 2.079], [-1.96, 7.841, 3.465], [-5.881, 3.921, 3.465], [1.96, 3.921, 3.465], [1.96, 7.841, 3.465], [-1.96, 3.921, 3.465], [0.0, 3.921, 4.852], [0.0, 7.841, 4.852], [-3.921, 3.921, 4.852], [-3.921, 7.841, 4.852], [0.0, 0.0, 4.852], [0.041, 5.874, 6.249], [-3.898, 1.93, 6.176], [-4.002, 5.89, 6.234], [-3.906, 9.812, 6.294], [-0.007, 1.97, 6.249], [-1.992, 5.822, 7.534], [-5.948, 5.831, 7.736], [-1.857, 9.743, 7.627], [1.968, 5.949, 7.749], [-1.994, 1.947, 7.62], [-1.956, 7.715, 8.924], [2.012, 3.919, 9.13], [0.771, 0.814, 9.869], [2.281, 7.95, 9.122], [-2.481, 3.914, 8.888], [-5.027, 3.73, 8.998], [-0.196, 9.115, 10.114], [0.378, 6.133, 9.997], [-3.746, 7.831, 10.497], [0.408, -0.427, 11.794], [-5.458, 6.486, 11.52], [-0.647, 7.37, 11.708], [-2.797, 2.406, 11.835], [-2.342, 9.222, 12.005], [-1.727, 4.362, 11.17], [-4.791, 3.752, 11.524], [0.641, 4.197, 11.348], [1.824, 7.944, 11.619], [2.726, 5.348, 12.031], [-0.299, 2.094, 12.036], [-2.834, 6.479, 12.258], [4.208, 6.67, 14.116], [-2.155, 1.842, 14.104], [-1.146, 7.5, 14.103], [0.937, 4.162, 13.871], [-4.462, 5.071, 14.051], [-4.802, 2.379, 14.18], [-4.084, 7.828, 14.205], [-1.729, 4.667, 14.152], [0.715, 1.482, 14.346], [1.464, 6.914, 14.176], [-0.118, 5.808, 16.137], [-2.473, 8.949, 16.176], [-0.918, 0.309, 16.206], [-3.234, 3.478, 16.176], [-5.594, 6.618, 16.203], [2.607, 5.406, 16.159], [0.271, 8.569, 16.242], [-5.973, 3.846, 16.225], [-0.51, 3.087, 16.149], [-2.856, 6.23, 16.15], [1.434, 6.984, 18.229], [-4.827, 2.289, 18.235], [0.668, 1.511, 18.23], [-1.68, 4.649, 18.206], [-4.044, 7.773, 18.261], [1.064, 4.266, 18.247], [-1.324, 7.356, 18.244], [-3.657, 10.488, 18.248], [-2.034, 1.911, 18.244], [-4.422, 5.052, 18.238], [-0.116, 5.818, 20.335], [-2.496, 8.946, 20.331], [-0.89, 0.326, 20.308], [-3.243, 3.485, 20.255], [-5.627, 6.574, 20.326], [2.617, 5.424, 20.353], [0.263, 8.57, 20.238], [-6.031, 3.857, 20.311], [-0.494, 3.088, 20.304], [-2.86, 6.199, 20.316]]}}], "notes_on_the_results": {"notes": ["in 1 of its 2 cells the two crystals have mixed, so the interface isn't abrupt: the barrier there is that of the mixed layer found, and not of the contact's own crystal and face, and the interface energy includes the heat of that reaction, as far as this thin cell and short search let it go", "the search could add or remove atoms at the chemical potentials given, as if from a reservoir, and the interface energy includes what that gained; had the two crystals been their only source, with pure elements left over, the same cells would give 0.54 J/m², or less if those elements reacted in turn"]}, "run_times": ["structure search with the learned potential PET-MAD, 2 runs (126 to 156 atoms): 678 to 747 s each on 16 vCPUs (AMD EPYC, Intel Xeon).", "r²SCAN relaxation in our DFT code, 2 runs (126 to 156 atoms): 163 to 183 s each on 16 vCPUs (AMD EPYC).", "r²SCAN single point in our DFT code (126 atoms): 711 s on 16 vCPUs (AMD EPYC).", "r²SCAN single point in our DFT code (156 atoms): 379 s on 16 vCPUs (AMD EPYC)."]}